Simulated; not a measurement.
{"formula": "Sc(TeO3)F", "space_group": "Pnna", "property": "point defect", "of": {"defect": "Cl on O's site", "site": ["O", "8e", 0.0455, 0.1606, 0.3508]}, "method": {"name": "HSE06 supercell at one k-point, with the atoms held where r²SCAN left them after a search in PBEsol, and corrected for its size", "program": "VASP 6.6.1, with our DFT code for the band gap and the permittivities, and pydefect 0.10.1 for the correction"}, "notes": ["The remaining notes are on the crystal's structure and ground state.", "The gap in r²SCAN is typically 20 to 30% too narrow, by our tests."], "caution": "Some of these results are doubtful; see the notes after them.", "values": {"host_band_gap_eV": 4.59, "stable_charges": [1, 0, -1], "transition_levels": [{"charges": "+1/0", "above_valence_band_eV": 2.92, "below_conduction_band_eV": 1.67}, {"charges": "0/-1", "above_valence_band_eV": 2.95, "below_conduction_band_eV": 1.64}]}, "structure": {"cell": {"a": 5.796, "b": 22.125, "c": 5.538}, "sites": [["Sc", "4c", 0.25, 0, 0.1776], ["Sc", "4d", 0.072, 0.25, 0.25], ["Te", "8e", 0.2067, 0.6076, 0.8046], ["O", "8e", 0.0455, 0.1606, 0.3508], ["O", "8e", 0.0561, 0.5505, 0.5948], ["O", "8e", 0.1367, 0.5608, 0.0749], ["F", "8e", 0.1849, 0.7315, 0.5019]], "relaxed_in": "r²SCAN", "starting_structure": "a measured one from the Crystallography Open Database"}, "ground_state": {"method": "r²SCAN", "program": "our DFT code", "energy_above_hull_meV_per_atom": 0, "magnetic_order": "none"}, "notes_on_the_results": {"notes": ["Charges from +1 to −1 were calculated, in a supercell of 192 atoms whose images lie 11.6 Å apart. There, at one mean-value k-point, away from Γ, VASP relaxed 14 defect structures with PBEsol, and then, with r²SCAN, the best at each charge that the defect held. A relaxation stops, often at its first step in the second functional, once it is predicted to gain under 4 meV more in the first or 8 meV in the second, and that gain is counted. One that runs out of steps may have up to 50 meV left. The size correction (after Kumagai and Oba) uses a static permittivity taken as 11.1 to 14.3 by axis. In our DFT code's perturbation theory with r²SCAN a polar vibration is too near zero in frequency to fix the permittivity, and that vibration is taken as real and very soft. Of three sites it is on the one that is lowest at a charge of +1, by 0.03 and 0.65 eV in PBEsol. Its other charges were started only there, and on another site its levels may differ.", "VASP then ran HSE06 on three of the defect's structures and on the perfect cell, with the atoms held. Those are the states that were stable in r²SCAN or might become so, and the hybrid hasn't tested any other charge. The valence-band top is the perfect cell's highest level, moved by r²SCAN's step from its k-point to the true top, and the gap of 4.6 eV is HSE06's by our DFT code. These values leave out spin–orbit coupling, which narrows the ground state's gap by 0.02 eV.", "As the Fermi level rises through the gap, the defect's charge goes from +1 to 0, then −1. (+1/0) lies 2.92 eV above the valence-band top and 1.67 eV below the conduction-band bottom. (0/−1) lies 2.95 eV above the valence-band top and 1.64 eV below the conduction-band bottom.", "Counting from the valence-band top, the study from r²SCAN's energies, in the same gap, has (+1/0) at 2.77 eV; (0/−1) at 2.86 eV.", "At a charge of +1, it has 1 Sc at 2.48 Å, 2 Te at 2.65 to 2.89 Å, 2 F at 2.81 to 3.03 Å and 2 O at 2.87 to 2.98 Å, where O had 2 Te at 1.89 to 2.66 Å, 1 Sc at 2.06 Å, 2 F at 2.82 to 2.95 Å and 2 O at 2.89 Å, and lies 0.7 Å off the site. At a charge of 0, with one unpaired electron and 63% of the atoms' spin on one Te, it has 1 Sc at 2.44 Å, 1 F at 2.77 Å, 1 O at 2.85 Å and 1 Te at 2.88 Å, where O had 2 Te at 1.89 to 2.66 Å, 1 Sc at 2.06 Å, 1 O at 2.90 Å and 1 F at 2.95 Å (of which 1 Te is now 3.06 Å away), and lies 1.3 Å off the site, and one F atom has moved 0.7 Å away from the defect's site. At a charge of −1, it has 2 Sc at 2.46 to 2.93 Å, 2 F at 2.67 to 2.90 Å and 1 Te at 2.95 Å, where O had 1 Te at 1.89 Å, 1 Sc at 2.06 Å and 1 F at 2.97 Å (of which 1 Te is now 3.62 Å away), and lies 2.2 Å off the site, and one F atom has moved 1.2 Å away from the defect's site.", "At a charge of −1 it has moved so far that it is really an interstitial beside a vacancy. Only the nearest neighbours are listed, so longer bonds may be left out.", "The charge 0 is stable by only 0.02 eV, which is within this method's error, so it may not be stable at all. HSE06 often makes so wide a gap too narrow, by a few tenths of an eV or, in the widest, by over 2 eV, so levels may lie further from one edge or both than is given, and one just inside the true gap may be missed."], "on_the_method": {"known_error": "Twenty donors' levels were 0.13 eV from measured ones on average, but the eight deeper than 0.1 eV were 0.3 off and the worst 1.2."}}, "run_times": {"this_property": ["Our DFT code, r²SCAN single point (48 atoms, 18 k-points): 24 s on 4 vCPUs (Intel Xeon).", "Our DFT code, HSE06 single point with band energies (48 atoms, 12 k-points, bands at 1 k-point): 3.4 min on 32 vCPUs (Intel Xeon).", "Our DFT code, r²SCAN single point with band energies (48 atoms, 30 k-points, bands at 4 k-points): 24 s on 16 vCPUs (Intel Xeon).", "Our DFT code, r²SCAN DFPT Γ-point phonons, permittivity and Born charges with their ground state (48 atoms, 18 k-points, further k-points of its own for the field's response): 3.6 min on 16 vCPUs (AMD EPYC).", "pydefect, finite-size charge corrections, 15 runs: 2 to 5 s each on 4 vCPUs, summing to 44 s.", "Its runs, timed or not, include those on the perfect crystal, and the semilocal search for the defect's structures."]}}